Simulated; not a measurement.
{"formula": "C15H12S8", "space_group": "P2_1/c", "property": "orbital make-up of the electronic states", "method": {"name": "r²SCAN+rVV10, with Löwdin's projections of the states", "program": "our DFT code", "known_error": "In our tests on 61 crystals, our DFT code and VASP agreed within 0.05 eV on a centre and 1 point on a share nine times in ten, but another choice of orbitals often changes a share by 10 to 60% of itself, and typically moves a centre by 0.1 eV, or by 0.3 for an early metal's d and 0.7 for a metal's p."}, "notes": ["Our DFT code projects the states on free atoms' orbitals, made orthogonal by Löwdin's method, and our own script averages over energy, so counts and shares are approximate.", "A shell's centre is the mean energy of the middle 80% of its filled states, over all its element's atoms, and its marks are the means around their 10% and 90% points. Its count includes its share of the bonds, so a formally empty shell has one too.", "Energies are from the valence-band top, and states are counted down to −12 eV, or −17 for C 2p and S 3p. A shell may have gaps between its marks, so its centre is a mean and needn't be a level. Weight in a distant band can pull a mark far out, and the centre too.", "The shares of the highest filled and the lowest empty state are means over any states that are degenerate with them. Those within 0.3 eV can differ, since a flatter band nearby can outweigh that state.", "The rest of the states lies in shells that aren't named, such as most elements' outer s, or in no orbital, as between the atoms."], "caution": "The crystal's structure or ground state is in some doubt; see the notes after the results.", "values": {"filled_shells": {"C 2p": {"electrons_per_atom": 3.2, "centre_eV": null, "lower_mark_eV": null, "upper_mark_eV": -2.2}, "H 1s": {"electrons_per_atom": 0.6, "centre_eV": -5.75, "lower_mark_eV": -8.0, "upper_mark_eV": -3.7}, "S 3p": {"electrons_per_atom": 4.0, "centre_eV": -4.29, "lower_mark_eV": -8.7, "upper_mark_eV": -1.5}}, "shares_within_0.3_eV_of_the_valence_band_top_percent": {"S 3p": 69, "C 2p": 28, "H 1s": 1, "the rest": 3}, "shares_within_0.3_eV_of_the_conduction_band_bottom_percent": {"S 3p": 47, "C 2p": 43, "H 1s": 1, "the rest": 9}, "shares_of_the_highest_filled_state_percent": {"S 3p": 70, "C 2p": 28, "the rest": 2}, "shares_of_the_lowest_empty_state_percent": {"S 3p": 44, "C 2p": 44, "H 1s": 1, "the rest": 10}}, "structure": {"cell": {"a": 8.739, "b": 6.86, "c": 14.821, "beta": 91.6}, "sites": [["C", "2a", 0, 0, 0], ["C", "4e", 0.0096, 0.1219, 0.3214], ["C", "4e", 0.1768, 0.1286, 0.3047], ["C", "4e", 0.2968, 0.1393, 0.3662], ["C", "4e", 0.4308, 0.5021, 0.019], ["C", "4e", 0.4364, 0.1319, 0.2337], ["C", "4e", 0.4344, 0.6281, 0.3295], ["C", "4e", 0.443, 0.1416, 0.3261], ["H", "4e", 0.0104, 0.5571, 0.1126], ["H", "4e", 0.0525, 0.5356, 0.2296], ["H", "4e", 0.0422, 0.7673, 0.1787], ["H", "4e", 0.341, 0.5403, 0.3002], ["H", "4e", 0.39, 0.7746, 0.3414], ["H", "4e", 0.4684, 0.5653, 0.3947], ["S", "4e", 0.1078, 0.6363, 0.4474], ["S", "4e", 0.2473, 0.1262, 0.1969], ["S", "4e", 0.2773, 0.1483, 0.4838], ["S", "4e", 0.3862, 0.6568, 0.1092]], "relaxed_in": "r²SCAN+rVV10", "starting_structure": "a measured one from the Crystallography Open Database"}, "ground_state": {"method": "r²SCAN+rVV10", "program": "our DFT code", "energy_above_hull_meV_per_atom": 180, "magnetic_order": "none"}, "notes_on_the_results": {"notes": ["Part of C 2p lies far down, among the s bands, which pull its lower mark down to −13.4 eV, and can pull its centre too, which comes out at −6.54 eV, so neither is given as a value.", "The remaining notes are on the crystal's structure and ground state.", "Its volume ends 6% smaller than in the measured structure from which it began. The calculation leaves out thermal and zero-point expansion.", "In our tests on crystals of molecules, so narrow a gap in r²SCAN+rVV10 was typically 25 to 40% narrower than HSE06's, which may itself be too narrow."]}, "run_times": {"this_property": ["Our DFT code, r²SCAN+rVV10 single point with density of states (70 atoms, 36 k-points, 224-point k-mesh for the density of states): 4.0 min on 16 vCPUs (Intel Xeon)."]}}